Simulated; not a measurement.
{"formula": "C19H16AuClN2", "space_group": "Cc", "property": "relaxed structure and formation energy", "method": {"name": "r²SCAN+rVV10", "program": "dft", "known_error": "On molecular and organic crystals with hydrogen in our tests, none with a Hubbard U, it put 14 formation energies 0.1 eV per atom below their measured enthalpies, and made volumes 5% too small, on average. Its competing phases and elements may have used any of our builds. Put on one zero, their energies agreed within 0.13 meV per atom in nine of ten, but about one magnetic run in fifty ended in another state."}, "notes": ["The values with spin–orbit coupling rest on a further run, with no atom moved. All the others leave it out.", "The hull is built from a list of measured and predicted phases of these elements, in the same method. Most of those were relaxed by a learned potential and then loosely by DFT, which in a few left the potential's cell as it was.", "In our tests the cohesive energies of 22 transition metals missed by 0.4 eV per atom on average, and a compound carries its elements' errors in proportion.", "The formation energy leaves out zero-point energy, which matters with so much hydrogen.", "The cohesive energy is relative to free atoms, and not to free molecules.", "An organic compound can lie far above the hull and still keep, since its bonds change only over high barriers.", "The groups are judged by their atoms' distances, and leave out bonds to metals.", "A label such as N1 counts that element's sites, in the structure's order.", "The formation energy is relative to N₂ molecules, H₂ molecules, fcc Au, graphite and Cl₂ molecules.", "Our list of phases has no other structure of this formula, so none was compared.", "In a crystal of molecules, the gap in r²SCAN+rVV10 was typically 35 to 45% narrower than by G₀W₀ in our tests."], "structure": {"cell": {"a": 9.991, "b": 18.392, "c": 8.828, "beta": 99.62}, "sites": [["N", "4a", -0.0019, 0.1558, 0.0059], ["N", "4a", 0.0287, 0.1797, 0.2475], ["H", "4a", 0.0192, 0.2039, 0.7984], ["H", "4a", 0.0688, 0.253, 0.4311], ["H", "4a", 0.0492, 0.1609, 0.4828], ["H", "4a", 0.0757, 0.4835, 0.0318], ["H", "4a", 0.1372, 0.0458, 0.5227], ["H", "4a", 0.1331, 0.3565, 0.9662], ["H", "4a", 0.1995, 0.1884, 0.4151], ["H", "4a", 0.2161, 0.7932, 0.2164], ["H", "4a", 0.2224, 0.4508, 0.7362], ["H", "4a", 0.2789, 0.3463, 0.4662], ["H", "4a", 0.3193, 0.3168, 0.7769], ["H", "4a", 0.335, 0.0415, 0.4043], ["H", "4a", 0.338, 0.2977, 0.1127], ["H", "4a", 0.3996, 0.4499, 0.9524], ["H", "4a", 0.4365, 0.1528, 0.6802], ["H", "4a", 0.4959, 0.0282, 0.7778], ["Au", "4a", 0.2962, 0.1616, 0.1447], ["C", "4a", 0.0183, 0.1484, 0.8434], ["C", "4a", 0.0892, 0.0048, 0.4429], ["C", "4a", 0.0966, 0.1666, 0.1297], ["C", "4a", 0.0904, 0.1968, 0.4038], ["C", "4a", 0.1505, 0.1129, 0.8262], ["C", "4a", 0.1661, 0.4571, 0.0923], ["C", "4a", 0.182, 0.0415, 0.8776], ["C", "4a", 0.1983, 0.3862, 0.0559], ["C", "4a", 0.2425, 0.1519, 0.755], ["C", "4a", 0.2492, 0.4944, 0.2079], ["C", "4a", 0.3094, 0.0131, 0.8624], ["C", "4a", 0.3144, 0.3539, 0.1365], ["C", "4a", 0.3658, 0.1218, 0.7355], ["C", "4a", 0.3686, 0.4632, 0.2879], ["C", "4a", 0.371, 0.3381, 0.5467], ["C", "4a", 0.3995, 0.0521, 0.7909], ["C", "4a", 0.3907, 0.3235, 0.6991], ["C", "4a", 0.3994, 0.3911, 0.252], ["C", "4a", 0.453, 0.4929, 0.9029], ["Cl", "4a", 0.0293, 0.3435, 0.6664]], "relaxed_in": "r²SCAN+rVV10", "before_relaxation": {"source": "a measured one from the Crystallography Open Database", "space_group": "Cc", "cell": {"a": 10.007, "b": 18.858, "c": 9.039, "beta": 100.88}, "sites": [["N", "4a", 0, 0.1549, 0], ["N", "4a", 0.0345, 0.1803, 0.2372], ["H", "4a", 0.0174, 0.1956, 0.7967], ["H", "4a", 0.0679, 0.2421, 0.4226], ["H", "4a", 0.0794, 0.1591, 0.4598], ["H", "4a", 0.0861, 0.4819, 0.0417], ["H", "4a", 0.1324, 0.0313, 0.5268], ["H", "4a", 0.1426, 0.3676, 0.9732], ["H", "4a", 0.1996, 0.1987, 0.3985], ["H", "4a", 0.2174, 0.8041, 0.2206], ["H", "4a", 0.2262, 0.4593, 0.7328], ["H", "4a", 0.2898, 0.3446, 0.4789], ["H", "4a", 0.3279, 0.318, 0.7487], ["H", "4a", 0.33, 0.0326, 0.399], ["H", "4a", 0.3332, 0.3101, 0.1151], ["H", "4a", 0.4104, 0.4623, 0.9583], ["H", "4a", 0.4218, 0.1454, 0.6868], ["H", "4a", 0.4801, 0.0313, 0.7778], ["Au", "4a", 0.3016, 0.164, 0.1377], ["C", "4a", 0.0175, 0.1469, 0.8403], ["C", "4a", 0.0914, 0.0014, 0.4462], ["C", "4a", 0.1005, 0.1675, 0.122], ["C", "4a", 0.1008, 0.1964, 0.3924], ["C", "4a", 0.1513, 0.1126, 0.8266], ["C", "4a", 0.1661, 0.4594, 0.0942], ["C", "4a", 0.1825, 0.0435, 0.878], ["C", "4a", 0.1981, 0.3913, 0.055], ["C", "4a", 0.2401, 0.1492, 0.7563], ["C", "4a", 0.2491, 0.4939, 0.2076], ["C", "4a", 0.3064, 0.0137, 0.8615], ["C", "4a", 0.3136, 0.3576, 0.138], ["C", "4a", 0.3619, 0.1195, 0.7366], ["C", "4a", 0.3686, 0.4623, 0.2892], ["C", "4a", 0.3759, 0.3391, 0.5432], ["C", "4a", 0.3961, 0.0518, 0.7898], ["C", "4a", 0.3958, 0.3242, 0.6893], ["C", "4a", 0.3973, 0.3922, 0.251], ["C", "4a", 0.4555, 0.4955, 0.9056], ["Cl", "4a", 0.0345, 0.3376, 0.6629]]}}, "values": {"formation_energy_eV_per_atom": -0.011, "energy_above_hull_meV_per_atom": 210, "cohesive_energy_eV_per_atom": 5.1, "band_gap_eV": 3.02, "gap_is_direct": false, "least_direct_gap_eV": 3.06, "density_g_per_cm3": 2.1, "volume_Å3_per_atom": 10.25, "magnetic_order": "none", "formation_energy_with_spin_orbit_eV_per_atom": -0.009, "band_gap_with_spin_orbit_eV": 3.0, "least_direct_gap_with_spin_orbit_eV": 3.04, "covalent_groups_of_non_metals_per_formula_unit": {"C19H16N2": 1}, "dimensions_of_bonding": 0, "is_polar": true, "nearest_neighbours_Å": {"H–C": 1.08, "C–C": 1.35, "N–C": 1.35, "Au–C": 1.98, "Au–Cl": 2.31}, "neighbours": {"N1 and N2": "3 C at 1.35 to 1.49 Å", "H1, H2, H3, H4, H5, H6, H7, H8, H9, H10, H11, H12, H13, H14, H15 and H16": "1 C at 1.08 to 1.09 Å", "Au": "1 C at 1.98 Å and 1 Cl at 2.31 Å (C–Au–Cl 179°)", "C1": "1 H at 1.09 Å, 1 N at 1.49 Å and 2 C at 1.50 and 1.51 Å", "C2, C6, C8, C9, C10, C11, C12, C13, C16 and C19": "1 H at 1.08 to 1.09 Å and 2 C at 1.35 to 1.45 Å (C–C–C 119 to 127°)", "C3": "2 N at 1.35 and 1.36 Å (105° apart) and 1 Au at 1.98 Å", "C4": "3 H at 1.09 Å and 1 N at 1.45 Å", "C5, C7, C14 and C18": "3 C at 1.39 to 1.51 Å", "C15 and C17": "1 H at 1.08 Å, 1 C at 1.35 Å and 1 N at 1.37 to 1.38 Å (C–C–N 107°)", "Cl": "1 Au at 2.31 Å"}, "lowest_mixture_of_other_formulas": [{"formula": "C", "share_of_atoms": 0.429}, {"formula": "CH4", "space_group": "I-43m", "share_of_atoms": 0.288, "formation_energy_eV_per_atom": -0.258, "structure_is_from": "the Materials Project"}, {"formula": "NH4Cl", "space_group": "P-43m", "share_of_atoms": 0.154, "formation_energy_eV_per_atom": -0.706, "structure_is_from": "the Materials Project"}, {"formula": "NH3", "space_group": "P2_13", "share_of_atoms": 0.103, "formation_energy_eV_per_atom": -0.365, "structure_is_from": "the Materials Project"}, {"formula": "Au", "share_of_atoms": 0.026}], "energy_above_that_mixture_meV_per_atom": 210}, "measured": ["Measured at 173 K: a = 10.007 Å, b = 18.858 Å, c = 9.039 Å and β = 100.88° (Brill et al., Organometallics, 2015; COD 4085130). The relaxed volume is 4.5% smaller. In the measured cell, the relaxed fractional coordinates put every atom but H within 0.14 Å of its measured place, and every H within 0.38 Å. A measured place of H is often rough, above all where it was found with X-rays, which hardly see H and put it too near the atom that it is bonded to."], "notes_on_the_results": {"notes": ["DFT reaches this structure both by itself and after a learned potential has taken the relaxation's first steps. No distortion of lower symmetry was looked for, except any that an order of spins or orbitals brings, so the crystal may be unstable against one.", "The strongest bonds, judged by their lengths, form separate AuC₁₉N₂H₁₆Cl groups, and the shortest contact between those is H–H at 2.29 Å. Between atoms other than H it is C–C at 3.32 Å.", "No moments survive from a start with parallel spins.", "The band gap is indirect, from Γ to the zone-boundary point k = (0, 1, 0). The least direct gap lies at Γ. Here k is in the reciprocal axes of the conventional cell."]}, "run_times": {"relaxation_and_ground_state": ["The learned potential PET-MAD, first guess at the structure, which DFT may not use (78 atoms): 50 s on 4 vCPUs (Intel Xeon).", "r²SCAN+rVV10 single point, 3 runs (78 atoms, 12 k-points): from 16 s to 36 s (both of those: spin-polarised) on 16 vCPUs, summing to 78 s.", "r²SCAN+rVV10 relaxation, 3 runs (78 atoms): from 41 s (60 k-points, 2 steps) to 77 s (12 k-points, 13 steps) on 16 vCPUs, summing to 3.2 min.", "r²SCAN+rVV10 single point with band energies, 2 runs (78 atoms, 12 k-points): 31 s (bands at 10 k-points) and 65 s (bands at 45 k-points) on 16 vCPUs (Intel Xeon).", "r²SCAN+rVV10+SOC single point with band energies (78 atoms, 12 k-points, bands at 11 k-points): 2.0 min on 16 vCPUs (Intel Xeon).", "Together these used 2.2 vCPU-hours."]}}